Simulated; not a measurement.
{"formula": "Ca4RhSn8", "space_group": "Pmm2", "property": "Mössbauer parameters", "of": {"nucleus": "119Sn"}, "method": {"name": "r²SCAN", "program": "dft", "known_error": "In our tests its isomer shifts missed 27 measured ones by 0.12 mm/s on average, and its splittings were typically a quarter off, and too large for tin(II)."}, "notes": ["The parameters are for atoms at rest. Velocities are for the γ ray of 23.87 keV. The splitting has the sign of eQVzz, for the excited level's tabulated quadrupole moment Q of −132 mb (Stone, IAEA, INDC(NDS)-0833, 2021). A site's number counts its element's sites in the structure's order.", "The isomer shift is against CaSnO₃ or SnO₂, from the density at the nucleus by a straight line that is fitted to the measured shifts of 27 sites. How well it ranks similar crystals hasn't been tested.", "Spin–orbit coupling is left out, which can move the gradients at and beside Sn. In our tests it moved some heavy elements' by next to nothing, and Bi's in Bi₂Se₃ by over half.", "Where the asymmetry is near 1, the signs and Vzz's axis say little."], "values": {"sites": {"Sn1": {"isomer_shift_mm_per_s": 2.56, "quadrupole_splitting_mm_per_s": 0.54, "Vzz_1e21_V_per_m2": -6.48, "asymmetry": 0.07, "Vzz_axis": "along c"}, "Sn2": {"isomer_shift_mm_per_s": 1.92, "quadrupole_splitting_mm_per_s": -0.77, "Vzz_1e21_V_per_m2": 8.88, "asymmetry": 0.55, "Vzz_axis": "along a"}, "Sn3": {"isomer_shift_mm_per_s": 2.34, "quadrupole_splitting_mm_per_s": 1.84, "Vzz_1e21_V_per_m2": -20.8, "asymmetry": 0.64, "Vzz_axis": "along b"}, "Sn4": {"isomer_shift_mm_per_s": 2.07, "quadrupole_splitting_mm_per_s": -1.91, "Vzz_1e21_V_per_m2": 22.5, "asymmetry": 0.37, "Vzz_axis": "along a"}, "Sn5": {"isomer_shift_mm_per_s": 2.29, "quadrupole_splitting_mm_per_s": 1.21, "Vzz_1e21_V_per_m2": -14.5, "asymmetry": 0.16, "Vzz_axis": "along b"}, "Sn6": {"isomer_shift_mm_per_s": 2.11, "quadrupole_splitting_mm_per_s": -2.17, "Vzz_1e21_V_per_m2": 24.7, "asymmetry": 0.61, "Vzz_axis": "along b"}, "Sn7": {"isomer_shift_mm_per_s": 2.27, "quadrupole_splitting_mm_per_s": 1.3, "Vzz_1e21_V_per_m2": -14.0, "asymmetry": 0.85, "Vzz_axis": "along b"}, "Sn8": {"isomer_shift_mm_per_s": 2.52, "quadrupole_splitting_mm_per_s": -0.36, "Vzz_1e21_V_per_m2": 4.15, "asymmetry": 0.44, "Vzz_axis": "along a"}}, "mean_isomer_shift_mm_per_s": 2.26}, "structure": {"cell": {"a": 4.524, "b": 4.676, "c": 16.388}, "sites": [["Ca", "1a", 0, 0, 0], ["Ca", "1b", 0, 0.5, 0.4814], ["Ca", "1c", 0.5, 0, 0.1755], ["Ca", "1d", 0.5, 0.5, 0.6938], ["Rh", "1a", 0, 0, 0.7893], ["Sn", "1a", 0, 0, 0.333], ["Sn", "1a", 0, 0, 0.6319], ["Sn", "1b", 0, 0.5, 0.1537], ["Sn", "1b", 0, 0.5, 0.8621], ["Sn", "1c", 0.5, 0, 0.5188], ["Sn", "1c", 0.5, 0, 0.8611], ["Sn", "1d", 0.5, 0.5, 0.0166], ["Sn", "1d", 0.5, 0.5, 0.3167]], "relaxed_in": "r²SCAN", "starting_structure": "a calculated one from the Alexandria database"}, "ground_state": {"method": "r²SCAN", "program": "dft", "energy_above_hull_meV_per_atom": 104, "magnetic_order": "none"}, "notes_on_the_results": {"notes": ["By Löwdin's projections, Sn3's valence shell holds 1.52 s and 2.79 p electrons, of which the p orbital along the axis of Vzz holds 1.15 electrons, and the two across it 0.82 each on average; Sn4's valence shell holds 1.44 s and 2.67 p electrons, of which the p orbital along the axis of Vzz holds 0.75 electrons, and the two across it 0.96 each on average; Sn6's valence shell holds 1.44 s and 2.63 p electrons, of which the p orbital along the axis of Vzz holds 0.74 electrons, and the two across it 0.95 each on average. These counts move charge from anions to cations, so they compare only between sites with like neighbours, and to about 0.03 electron. In our tests such counts followed large changes of a gradient, but not always those of about 10%. In a few test crystals an s electron was worth about +3.6 mm/s of shift, and a p electron −0.4."]}, "run_times": {"this_property": ["r²SCAN single point with electric field gradients, 2 runs (13 atoms): 21 s (256 k-points) and 27 s (504 k-points) on 16 vCPUs (AMD EPYC).", "r²SCAN single point (13 atoms, 256 k-points): 43 s on 16 vCPUs (Intel Xeon).", "Together these used 24 vCPU-minutes."]}}